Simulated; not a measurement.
{"formula": "LaC2", "space_group": "I4/mmm", "property": "relaxed structure and ground state", "method": {"name": "r²SCAN", "program": "VASP 6.6.1", "in_general": "The crystal is relaxed with density functional theory in VASP, a plane-wave PAW code, using r²SCAN, a meta-GGA functional, with spin. DFT starts from a learned potential's guess (PET-MAD or PET-OMat) where that lies near the starting structure, and from the starting structure too where the guess goes far. A few collinear magnetic orders are tried wherever a moment survives, and the relaxation keeps the starting symmetry unless such an order lowers it. All this is at 0 K, for perfectly ordered crystals, without zero-point energy, spin–orbit coupling, a Hubbard U or long-range dispersion forces. VASP gives the energies, forces and stresses, and our own optimiser moves the atoms and the cell, with the stress corrected for the finite cutoff."}, "values": {"volume_Å3_per_atom": 17.11, "density_g_per_cm3": 5.27, "formation_energy_eV_per_atom": -0.319, "cohesive_energy_eV_per_atom": 6.71, "band_gap_eV": 0.0, "magnetic_order": "none"}, "structure": {"cell": {"a": 3.952, "c": 6.575}, "sites": [["La", "2a", 0, 0, 0], ["C", "4e", 0, 0, 0.4021]], "relaxed_in": "r²SCAN", "starting_structure": "a measured one from the Crystallography Open Database", "before_relaxation": {"space_group": "I4/mmm", "cell": {"a": 3.934, "c": 6.572}, "sites": [["La", "2a", 0, 0, 0], ["C", "4e", 0, 0, 0.403]]}}, "measured": ["Measured at an unlisted temperature: a = 3.934 Å and c = 6.572 Å (Atoji et al., Journal of the American Chemical Society 80, 1804, 1958; COD 4124622). The relaxed volume is 1.0% larger. In the measured cell, the relaxed fractional coordinates put every atom within 0.01 Å of its measured place."], "notes_on_the_results": {"notes": ["Relaxed LaC₂: space group I4/mmm, 3 atoms in the primitive cell, 17.11 Å³ per atom, 5.27 g/cm³", "Neighbours: La has 10 C (2 at 2.64 and 8 at 2.87 Å) and 4 La at 3.95 Å. C has 1 C at 1.29 Å and 5 La (1 at 2.64 and 4 at 2.87 Å).", "Formation energy: −0.319 eV per atom, from double hcp La (space group P6_3/mmc) and graphite (space group P6_3/mmc).", "Cohesive energy: 6.71 eV per atom, from free atoms. The elements' own are La 3.93, C 7.61. These all leave out spin–orbit coupling, which usually lowers a free atom's energy more than a bound one's, and so would probably lower the crystal's cohesive energy by up to about 0.03 eV per atom.", "Magnetism: no moments. No lower state came from starting with parallel spins.", "Band gap (r²SCAN): none, so it is a metal. The density of states at the Fermi level, averaged over about 0.1 eV, is 0.32 per eV per atom."]}, "run_times": {"this_calculation": ["VASP, r²SCAN single point, 3 runs (3 atoms, light settings): from 23 s (432 k-points) to 51 s (432 k-points, spin-polarised) on 4 vCPUs, summing to 2.0 min.", "The learned potential PET-OMat, finite-difference Hessian to precondition DFT's relaxation, 2 runs (3 atoms): 9 to 11 s each on 4 vCPUs (Intel Xeon).", "VASP, r²SCAN relaxation (3 atoms, 432 k-points, 2 steps): 56 s on 4 vCPUs (AMD EPYC).", "VASP, r²SCAN relaxation (3 atoms, 2,048 k-points, 2 steps): 88 s on 16 vCPUs (AMD EPYC).", "VASP, r²SCAN single point with band energies (3 atoms, 800 k-points, bands at 194 k-points): 59 s on 4 vCPUs (Intel Xeon).", "Together these used 40 vCPU-minutes."]}}